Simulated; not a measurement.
{"formula": "Rb3TlCu2F9", "space_group": "P-3m1", "property": "band gap", "method": {"name": "HSE06, without phonons or spin–orbit coupling", "program": "dft", "known_error": "In our tests HSE06 left no gap in two magnets that are measured to have one of about 1 eV or more."}, "notes": ["The calculation keeps the crystal's symmetry, so it could miss a gap that needs orbitals or charges to order, or atoms to pair.", "The remaining notes are on the crystal's structure and ground state.", "Without a U, r²SCAN can turn an insulating oxide or halide with moments into a metal.", "r²SCAN can give a metal moments that are too large, or that the real one lacks, and can choose the wrong order."], "caution": "Some of these results are doubtful; see the notes after them.", "values": {"band_gap_eV": 0.0, "sizes_of_the_largest_moments_within_atomic_spheres_μB": {"Cu": 0.83}}, "structure": {"cell": {"a": 5.987, "c": 7.438}, "sites": [["Rb", "1a", 0, 0, 0], ["Rb", "2d", "1/3", "2/3", 0.3234], ["Tl", "1b", 0, 0, 0.5], ["Cu", "2d", "1/3", "2/3", 0.8512], ["F", "3e", 0.5, 0, 0], ["F", "6i", 0.1794, 0.8206, 0.6904]], "relaxed_in": "r²SCAN", "starting_structure": "a calculated one from the Alexandria database"}, "ground_state": {"method": "r²SCAN", "program": "dft", "energy_above_hull_meV_per_atom": 55, "band_gap_eV": 0.0, "band_gap_with_spin_orbit_eV": 0.0, "magnetic_order": "antiferromagnetic"}, "notes_on_the_results": {"notes": ["HSE06's state is the lower of two that were found with the d or f orbitals filled differently, by 45 meV per atom."]}, "run_times": {"this_property": ["HSE06 single point with band energies, 2 runs (30 atoms, 50 k-points, bands at 10 k-points, spin-polarised): 2.7 to 3.0 min each on 32 vCPUs (Intel Xeon).", "PBEsol+U single point (30 atoms, 9 k-points, spin-polarised): 19 s on 4 vCPUs (Intel Xeon).", "PBEsol+U search for the lowest filling of the orbitals (30 atoms, 9 k-points, spin-polarised, light settings): 5.7 min on 4 vCPUs (Intel Xeon).", "PBEsol+U single point, 5 runs (30 atoms, 9 k-points, spin-polarised): 15 to 29 s each on 4 vCPUs (Intel Xeon), summing to 1.7 min.", "Together these used 3.5 vCPU-hours."]}}